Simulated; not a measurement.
{"formula": "Sr3Ag2Sn3", "space_group": "Cmcm", "property": "optical response and colour of a metal", "method": {"name": "r²SCAN", "program": "dft", "known_error": "In our tests on 21 metals, its reflectance near 633 nm missed the measured one by 4 percentage points in the median, but by 19 to 28 in copper, TiN and AuAl₂, and in an earlier test by 38 in VN."}, "notes": ["The spectrum is that of independent particles, without local fields or spin–orbit coupling. The free electrons' damping isn't calculated, but taken as 0.1 eV. The transitions between bands are smeared by 0.1 eV, and their lifetimes, which would smooth peaks and dips, are left out.", "A reflectance is a flat surface's at normal incidence, and the colour is that of its mirror reflection in daylight. They and ε are means over polarisations. The film is free-standing and has that mean ε, and the sunlight is AM1.5G. The sphere is far smaller than the wavelength, and a value for a range is a mean over photon energy.", "r²SCAN puts the filled d bands of Ag too high, so any transitions from them begin too low, in a true metal by some tenths of an eV.", "The lowest plasmon is taken as the first energy at which ε₁ rises through zero with an ε₂ under 2, or under 5 if that zero is sharp. The strongest peak of energy loss can lie far higher. Over 8 eV ε₁ often grazes zero, so the plasmon can be many eV wide, and another zero could have counted. Its energy hasn't been tested against measurement."], "values": {"unscreened_plasma_energy_of_free_electrons_eV": 2.81, "least_unscreened_plasma_energy_over_polarisations_eV": 2.16, "polarisation_of_plasmon_and_onset": "along a", "lowest_plasmon_eV": 11.64, "interband_onset_eV": null, "reflectance_percent": {"450 nm": 47, "550 nm": 48, "633 nm": 48, "650 nm": 49}, "permittivity_at_633_nm": {"ε1": 4.1, "ε2": 17}, "interband_ε2": {"0.5 eV": 27, "0.75 eV": 22, "1 eV": 11, "1.25 eV": 11, "1.5 eV": 14, "2 eV": 17, "3 eV": 10, "5 eV": 5.4}, "colour_CIELAB": {"L*": 75, "a*": -2, "b*": 0, "C*": 2}, "sunlight_absorbed_by_an_opaque_piece_percent": 52, "daylight_through_a_10_nm_film_percent": 26, "width_of_hyperbolic_range_eV": 0.0, "absorption_of_a_small_sphere_in_water_um2_per_um3": {"400 to 700 nm": 17, "700 to 1350 nm": 6.2}, "mean_interband_ε2_from_800_to_2500_nm": 16}, "structure": {"cell": {"a": 4.878, "b": 11.676, "c": 16.411}, "sites": [["Sr", "4c", 0, 0.1255, 0.25], ["Sr", "8f", 0, 0.4028, 0.109], ["Ag", "8f", 0, 0.2991, 0.5999], ["Sn", "4c", 0, 0.8298, 0.25], ["Sn", "8f", 0, 0.1133, 0.0381]], "relaxed_in": "r²SCAN", "starting_structure": "a calculated one from the Alexandria database"}, "ground_state": {"method": "r²SCAN", "program": "dft", "energy_above_hull_meV_per_atom": 33, "magnetic_order": "none"}, "notes_on_the_results": {"notes": ["The free electrons' plasma energy is 2.81 eV (3.6 along a, 2.5 along b and 2.2 along c). The plasmon is given for light polarised along a, where the crystal conducts best. That polarisation's ε₁ first rises through zero at 1.06 eV, but with an ε₂ of 8.4 that is too damped to count as a plasmon. The lowest zero that is sharp, or has little loss, is the plasmon at 11.64 eV.", "Up to 8 eV, the mean ε₂ of the transitions between bands has a local peak of 21 at 1.8 eV. For light polarised along a, the ε₂ of the transitions between bands is already over 1 at 0.3 eV, the lowest energy that is looked at, so no onset is given. A clear window, in which it stays under 1 just above the plasmon, is looked for only where the plasmon lies under 5 eV.", "At 633 nm, depending on the polarisation, it reflects 44% along a, 48% along b and 51% along c, a contrast of 7 points.", "The absorption of a small sphere of it in water has no strong, clear peak between 0.5 and 5 eV, but rises to 87 μm² per μm³ by 5 eV. The sphere's plasmon needs ε₁ near −3.5 and a small ε₂.", "From 2.37 eV to 3.39 eV, ε₁ is negative for one polarisation and positive for another, and that is the widest of several such stretches. But to count as hyperbolic it has to be larger in size than ε₂ in both, and no such range is 0.05 eV wide. Within that stretch it comes nearest at 2.88 eV, where ε is 3.9 + 9.8i along a, −5.5 + 13i along b and −0.88 + 9.8i along c."]}, "run_times": {"this_property": ["r²SCAN single point with independent-particle optics (16 atoms, 180 k-points, 268 bands, k·p interpolation between the k-points): 2.2 min on 16 vCPUs (AMD EPYC)."]}}